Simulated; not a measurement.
{"formula": "VMn2Ni9", "space_group": "P4/mmm", "property": "electric field gradients and quadrupole couplings", "method": {"name": "r²SCAN", "program": "our DFT code", "known_error": "In our tests on 74 crystals, none a known magnet or with a U, 83 quadrupole couplings lay typically 10% from the measured ones, but small ones can be far off, and in four salts with nearly degenerate d orbitals Fe's Mössbauer splittings were mostly 1.6 to 3 times too large."}, "notes": ["The gradients are for atoms at rest. Vzz is the tensor's principal value of largest size. A coupling is the size of eQVzz/h, for the isotope's tabulated quadrupole moment Q (Stone, IAEA, INDC(NDS)-0833, 2021). A site's number counts its element's sites in the structure's order.", "The gradient at Ni1, Ni2, Ni3 and Ni4 is less sure than the known error says. In our repeats of gradients over 0.3 × 10²¹ V/m² that passed our other checks, our DFT code's and VASP's sizes differed by over a quarter at 17 of 48 sites of Ni and 12 of 44 of Ir, against 4% of all others.", "The gradients are those of the magnetic state, whose order, uneven filling of the orbitals or slight distortion can give a site a gradient or an asymmetry that the structure's symmetry forbids. Where it makes a site's atoms differ, the largest is given. An NQR line leaves out the hyperfine field of that order, which would split it.", "The remaining notes are on the crystal's structure and ground state.", "r²SCAN can give a metal moments that are too large, or that the real one lacks, and can choose the wrong order."], "caution": "Some of these results are doubtful; see the notes after them.", "structure": {"cell": {"a": 3.537, "c": 10.643}, "sites": [["V", "1a", 0, 0, 0], ["Mn", "2g", 0, 0, 0.3345], ["Ni", "1c", 0.5, 0.5, 0], ["Ni", "2e", 0, 0.5, 0.5], ["Ni", "2h", 0.5, 0.5, 0.3302], ["Ni", "4i", 0, 0.5, 0.1616]], "relaxed_in": "r²SCAN", "starting_structure": "a calculated one from the Alexandria database"}, "values": {"sites": {"V": {"Vzz_1e21_V_per_m2": 0.29, "asymmetry": 0.0, "Vzz_axis": "along c", "isotope": "51V", "quadrupole_coupling_size_MHz": 0.371, "highest_NQR_line_MHz": 0.079}, "Mn": {"Vzz_1e21_V_per_m2": 0.17, "asymmetry": 0.0, "isotope": "55Mn", "quadrupole_coupling_size_MHz": 1.39, "highest_NQR_line_MHz": 0.416}, "Ni1": {"Vzz_1e21_V_per_m2": -3.91, "asymmetry": 0.0, "isotope": "61Ni", "quadrupole_coupling_size_MHz": 15.3, "highest_NQR_line_MHz": 7.66}, "Ni2": {"Vzz_1e21_V_per_m2": 1.31, "asymmetry": 0.71, "isotope": "61Ni", "quadrupole_coupling_size_MHz": 5.14, "highest_NQR_line_MHz": 2.78}, "Ni3": {"Vzz_1e21_V_per_m2": 1.97, "asymmetry": 0.0, "isotope": "61Ni", "quadrupole_coupling_size_MHz": 7.71, "highest_NQR_line_MHz": 3.86}, "Ni4": {"Vzz_1e21_V_per_m2": 1.05, "asymmetry": 0.67, "isotope": "61Ni", "quadrupole_coupling_size_MHz": 4.11, "highest_NQR_line_MHz": 2.2}}}, "ground_state": {"method": "r²SCAN", "program": "our DFT code", "energy_above_hull_meV_per_atom": 9, "magnetic_order": "antiferromagnetic", "kind_of_order_is_decided_in_this_method": false}, "notes_on_the_results": {"notes": ["By Löwdin's projections, V's d orbitals hold 3.98 electrons, and dxy + dx²−y² − (dxz + dyz)/2 − dz² is −0.01, with z along the axis of Vzz. These counts move charge from anions to cations, so they compare only between sites with like neighbours, and to about 0.03 electron. A positive imbalance makes Vzz more positive, but uneven p orbitals, which aren't counted, often outweigh it.", "At Mn, Ni1, Ni2, Ni3 and Ni4, a coarser mesh of k-points may change the gradient by up to a quarter, or by 0.04 × 10²¹ V/m² where it is small.", "The remaining notes are on the crystal's structure and ground state.", "The magnetic order is undecided, since the lowest states are too close to rank with confidence."]}, "run_times": {"this_property": ["Our DFT code, r²SCAN single point with electric field gradients, 2 runs (24 atoms, spin-polarised): 62 s (392 k-points) and 78 s (676 k-points) on 16 vCPUs (AMD EPYC).", "Our DFT code, r²SCAN single point (24 atoms, 392 k-points, spin-polarised): 79 s on 16 vCPUs (AMD EPYC).", "Together these used 58 vCPU-minutes."]}}